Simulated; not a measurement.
{"material": "amorphous Al₈₅Si₁₅ oxide", "family": "optical oxide films and glasses", "design": {"base": "Al", "second": "Si", "second_percent": 15, "third": null, "third_percent": 0, "fourth": null, "fourth_percent": 0}, "nominal_atomic_percent": {"Al": 33.01, "O": 61.17, "Si": 5.83}, "method": "One cell of this glass, which learned potentials quenched from the melt and DFT then relaxed. One cell's values scatter about the glass's. Springs kept the hot anions from pairing. So fast a quench leaves more disorder than a real glass has, and the composition may really crystallise or unmix. VASP then calculated the cells in r²SCAN+rVV10 at one k-point, without spin. A cell counts as relaxed if no force is over 0.15 eV/Å. A learned potential proposes how the ions follow a strain or a field, and directions in which it slides are pinned. That can leave one cell's modulus a fifth too high. The moduli are Voigt's averages, an upper bound. Neighbours are counted within 1.32 times the cation's usual distance to its three nearest anions, and their means are over the cations. The mean bond length averages each kind of bond's median. The formation energy is from the elements' crystals and molecules, whose runs had their own cutoff and k-meshes, with no correction. The electrons' responses are plain r²SCAN's. The spectrum is of independent electrons on a finer mesh, with the empty bands raised by HSE06's shift. Tauc's line is fitted where α is 30,000 to 200,000 per cm, and no gap is given where it ends well below the cells' lowest transitions. The index is at 633 nm, from ε∞ in a finite field, with that spectrum's dispersion.", "check_against_measurements": {"summary": "Against measurements on dense films and bulk glasses of oxides and oxynitrides, this method's mean error, and its root-mean-square error in a change, were: density 1% low and 5% (45 cases); Young's modulus 18% low and 21% (29 cases); index 1% high and 3% (34 cases); dielectric constant κ 3% low and 37% (76 cases); Tauc gap 13% low and 23% (31 cases, and 1 with no value). Over amorphous materials of all sorts, they were 1% high and 2% for 50 bond lengths, and 1% high and 13% for 53 coordination numbers. No formation energy or thermal conductivity was compared.", "properties": {"density": {"bar": "met", "least_change_taken_as_resolved": "12%"}, "Young's modulus": {"bar": "missed, with an error in a change of 21% (23% among films), against a bar of 11% and 64% for predicting no change", "least_change_taken_as_resolved": "26%"}, "refractive index": {"bar": "missed, with an error in a change of 4.1% among films, against a bar of 3.5% and 19% for predicting no change", "least_change_taken_as_resolved": "7%"}, "dielectric constant κ": {"bar": "missed, with an error in a change of 37% (45% among films), against a bar of 15% and 90% for predicting no change", "least_change_taken_as_resolved": "57%"}, "Tauc gap": {"bar": "missed, with an error in a change of 23%, against a bar of 9% and 39% for predicting no change", "least_change_taken_as_resolved": "26%"}, "mean bond length": {"bar": "missed, with an error in a change of 2.7% among films, against a bar of 2% and 22% for predicting no change", "least_change_taken_as_resolved": "4%"}, "mean coordination number": {"bar": "missed, with an error in a change of 13% (15% among films), against a bar of 10% and 69% for predicting no change", "least_change_taken_as_resolved": "17%"}}}, "atoms_in_the_cell": {"Al": 34, "O": 63, "Si": 6}, "density_g_per_cm3": 2.964, "youngs_modulus_gpa": 114.089, "mean_coordination": 4.35, "mean_bond_length_angstrom": 1.773, "formation_energy_ev_per_atom": -3.151, "static_dielectric_constant": 7.513, "refractive_index": 1.638, "tauc_gap_ev": 5.678, "bulk_modulus_gpa": 86.923, "shear_modulus_gpa": 44.523, "electronic_dielectric_constant": 2.645, "hse06_gap_between_levels_at_gamma_ev": 5.178, "failures": [], "structure_from_the_learned_potential": {"cubic_cell_side_angstrom": 10.55, "positions_angstrom": {"Al": [[4.087, 0.031, 8.525], [0.186, 4.877, 7.907], [0.39, 8.747, 5.398], [6.568, 1.206, 10.048], [7.301, 2.883, 2.352], [2.493, 4.727, 6.598], [3.867, 4.129, 0.536], [1.125, 3.038, 10.332], [0.594, 2.401, 6.657], [3.672, 5.257, 3.689], [6.848, 5.535, 4.273], [9.3, 10.506, 6.546], [7.835, 3.405, 7.49], [5.869, 7.875, 5.476], [6.925, 3.845, 9.963], [7.915, 10.317, 2.067], [0.232, 8.23, 8.073], [4.199, 7.777, 9.764], [5.404, 0.537, 3.093], [3.768, 1.098, 5.532], [1.109, 5.908, 4.606], [3.37, 8.884, 4.088], [9.917, 7.805, 2.737], [0.015, 4.945, 1.936], [0.993, 0.7, 4.533], [6.832, 9.002, 9.884], [3.145, 7.818, 7.015], [1.498, 6.035, 10.054], [10.228, 2.008, 2.263], [2.295, 7.428, 1.824], [0.803, 10.316, 1.564], [4.25, 5.031, 8.6], [5.653, 8.082, 2.086], [9.504, 3.816, 4.477]], "O": [[0.832, 8.57, 1.94], [1.509, 8.348, 6.791], [8.087, 4.787, 0.311], [7.288, 4.959, 8.393], [8.306, 4.952, 4.957], [4.373, 1.405, 2.007], [9.621, 0.51, 1.596], [9.227, 6.202, 2.063], [0.014, 7.377, 4.346], [6.983, 4.693, 2.634], [3.899, 8.79, 8.324], [0.01, 0.884, 7.468], [6.211, 9.655, 2.522], [3.159, 6.14, 7.516], [4.258, 10.452, 4.316], [4.611, 2.446, 4.877], [0.403, 6.644, 8.745], [6.21, 7.181, 3.888], [5.175, 4.067, 9.888], [1.788, 9.527, 4.451], [2.589, 4.617, 4.882], [6.293, 10.233, 8.611], [2.703, 7.436, 0.019], [6.488, 9.391, 5.96], [4.071, 8.022, 5.52], [1.575, 3.552, 7.545], [2.841, 2.646, 0.334], [5.335, 8.614, 0.19], [10.401, 2.401, 5.067], [7.53, 7.699, 8.958], [7.432, 10.378, 0.269], [3.865, 8.275, 2.465], [0.802, 5.581, 6.331], [10.099, 10.326, 4.998], [4.838, 0.668, 6.963], [4.002, 4.827, 2.072], [2.069, 1.409, 5.753], [2.457, 6.668, 3.568], [0.485, 1.512, 9.909], [9.623, 8.793, 6.871], [8.642, 8.869, 2.64], [0.422, 9.498, 9.253], [6.67, 3.285, 6.236], [8.958, 3.008, 2.942], [1.089, 1.095, 2.841], [4.653, 0.892, 10.028], [7.81, 0.825, 6.787], [0.227, 4.743, 3.649], [6.746, 6.944, 1.291], [4.239, 3.998, 7.077], [6.783, 2.533, 0.724], [2.963, 5.015, 9.837], [1.2, 6.018, 1.271], [5.207, 4.923, 4.727], [5.245, 6.497, 8.963], [0.355, 3.33, 1.344], [7.248, 2.433, 8.883], [0.485, 4.497, 9.652], [2.371, 0.028, 0.742], [7.017, 1.296, 3.05], [9.574, 3.607, 7.328], [6.455, 6.703, 6.631], [2.45, 0.559, 8.413]], "Si": [[7.721, 5.736, 1.525], [0.905, 0.418, 8.823], [6.752, 6.508, 8.203], [6.426, 0.031, 6.991], [5.2, 3.625, 5.783], [3.509, 1.155, 0.706]]}}, "structure_relaxed_by_dft": {"cubic_cell_side_angstrom": 10.546, "positions_angstrom": {"Al": [[4.082, 0.034, 8.521], [0.184, 4.873, 7.911], [0.39, 8.749, 5.398], [6.574, 1.198, 10.04], [7.296, 2.885, 2.351], [2.487, 4.729, 6.598], [3.868, 4.125, 0.537], [1.128, 3.033, 10.339], [0.594, 2.4, 6.648], [3.672, 5.271, 3.687], [6.84, 5.536, 4.26], [9.292, 10.507, 6.536], [7.836, 3.398, 7.485], [5.864, 7.868, 5.476], [6.922, 3.838, 9.96], [7.917, 10.312, 2.071], [0.222, 8.223, 8.071], [4.194, 7.779, 9.758], [5.412, 0.535, 3.106], [3.765, 1.091, 5.531], [1.113, 5.909, 4.609], [3.369, 8.878, 4.081], [9.912, 7.801, 2.741], [0.014, 4.941, 1.938], [1.003, 0.694, 4.521], [6.836, 8.999, 9.885], [3.142, 7.815, 7.013], [1.492, 6.03, 10.055], [10.226, 2.009, 2.27], [2.29, 7.429, 1.818], [0.802, 10.311, 1.555], [4.245, 5.026, 8.601], [5.648, 8.088, 2.072], [9.498, 3.822, 4.474]], "O": [[0.827, 8.567, 1.937], [1.505, 8.344, 6.793], [8.085, 4.789, 0.303], [7.28, 4.95, 8.389], [8.291, 4.95, 4.955], [4.383, 1.39, 2.007], [9.614, 0.512, 1.6], [9.226, 6.2, 2.064], [0.016, 7.377, 4.347], [6.977, 4.695, 2.625], [3.899, 8.79, 8.316], [0.002, 0.888, 7.47], [6.213, 9.654, 2.519], [3.159, 6.139, 7.516], [4.262, 10.442, 4.317], [4.599, 2.443, 4.878], [0.398, 6.638, 8.741], [6.205, 7.178, 3.888], [5.173, 4.065, 9.885], [1.793, 9.522, 4.454], [2.593, 4.63, 4.882], [6.302, 10.232, 8.611], [2.7, 7.431, 0.014], [6.481, 9.382, 5.963], [4.065, 8.017, 5.517], [1.579, 3.545, 7.537], [2.843, 2.641, 0.339], [5.333, 8.616, 0.186], [10.396, 2.405, 5.056], [7.539, 7.692, 8.962], [7.439, 10.373, 0.272], [3.865, 8.275, 2.457], [0.8, 5.575, 6.332], [10.104, 10.328, 4.997], [4.836, 0.667, 6.963], [4.004, 4.84, 2.069], [2.066, 1.405, 5.748], [2.452, 6.672, 3.562], [0.484, 1.508, 9.92], [9.614, 8.795, 6.868], [8.644, 8.87, 2.651], [0.417, 9.491, 9.251], [6.662, 3.276, 6.237], [8.956, 3.025, 2.929], [1.093, 1.087, 2.829], [4.655, 0.893, 10.018], [7.805, 0.835, 6.769], [0.223, 4.751, 3.652], [6.745, 6.95, 1.29], [4.239, 4.001, 7.078], [6.785, 2.529, 0.722], [2.958, 5.007, 9.837], [1.195, 6.018, 1.275], [5.205, 4.919, 4.72], [5.241, 6.495, 8.968], [0.372, 3.329, 1.357], [7.252, 2.428, 8.88], [0.486, 4.487, 9.652], [2.374, 0.019, 0.739], [7.023, 1.303, 3.063], [9.571, 3.604, 7.32], [6.445, 6.703, 6.635], [2.446, 0.562, 8.408]], "Si": [[7.722, 5.739, 1.519], [0.901, 0.419, 8.823], [6.749, 6.503, 8.207], [6.424, 0.032, 6.989], [5.194, 3.624, 5.781], [3.514, 1.147, 0.705]]}}, "run_times": ["melt and quench on the learned potential PET-MAD-S 1.6 (with VASP's single points, to correct its pressure), 6 runs (103 atoms): 5,962 to 10,092 s each on 4 vCPUs (AMD EPYC).", "r²SCAN+rVV10 relaxation in VASP, 6 runs (103 atoms): 171 to 419 s each on 16 vCPUs (AMD EPYC, Intel Xeon).", "r²SCAN response to a field in VASP, 4 runs (103 atoms): 480 to 955 s each on 16 vCPUs (AMD EPYC, Intel Xeon).", "r²SCAN+rVV10 force constants in VASP, 4 runs (103 atoms): 347 to 549 s each on 16 vCPUs (AMD EPYC, Intel Xeon).", "r²SCAN+rVV10 elastic constants in VASP, 6 runs (103 atoms): 392 to 1,316 s each on 16 vCPUs (AMD EPYC, Intel Xeon).", "HSE06 levels in VASP, 4 runs (103 atoms): 122 to 162 s each on 16 vCPUs (AMD EPYC).", "r²SCAN optical spectrum in VASP, 4 runs (103 atoms): 324 to 631 s each on 16 vCPUs (AMD EPYC).", "r²SCAN response to a field in VASP (again, by damped steps, as the Born charges had missed their sum rule) (103 atoms): 1,265 s on 16 vCPUs (AMD EPYC)."]}